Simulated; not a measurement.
{"property": "XPS core-level shifts at a defect", "host": "diamond", "formula": "C", "space_group": "Fd-3m", "defect": "S on a site of C next to a vacancy of C", "symbol": "S_C–v_C(0)", "charge": 0, "series": ["Core-level shifts of S in diamond", "Core-level shifts of the host's atoms around a guest on a site of C next to a vacancy of C in diamond"], "method": "Every value is calculated by DFT, and not measured, in the plane-wave PAW program VASP 6.6.1. The cell has 216 sites, on a lattice from r²SCAN in our DFT code, with one mean-value k-point, a cutoff of 410 eV and the PAW files C and S_GW. The start is the lowest state of this charge in an earlier search of many sites, shapes and spins, in r²SCAN and HSE06. Its relaxation is in the meta-GGA r²SCAN, as a closed shell. That state's bonds, charges and core levels are used to choose at most three atoms, within 5.5 Å of the defect. On that structure, r²SCAN, the screened hybrid HSE06 and the GGA PBEsol give each one's binding energy as the difference of two total energies (ΔSCF), without and with a whole core hole. Its electron leaves the cell, the valence electrons relax, and the atoms and the other core electrons are held. The hole has no spin, and there is no spin–orbit coupling. Such an energy holds a constant of the PAW file, so only its shift is given, from a reference in the same supercell. Our own code aligns each cell with the perfect one by its far atoms' core levels, and takes out the potential of a charged defect's images, as Kumagai and Oba's point charges (Phys. Rev. B 89, 195205) in the crystal's calculated static permittivity. The warm-ups start from neutral atoms' density, which in a charged cell draws a harmless warning from VASP's mixer (BRMIX).", "definitions": "A positive shift is to a higher binding energy. It's that between two peaks of one sample, with one Fermi level, in the limit of few defects. A defect that moves the Fermi level also moves all the peaks together, which isn't counted. A charged defect's own potential is counted, with no screening by free carriers or by a nearby defect of the other sign. The initial-state part is from the Kohn–Sham core level in the ground state, and the screening part is the rest, which is negative where the electrons screen the hole better than at the reference. The final state is the one that an SCF with a closed shell reached, and there are no satellites, widths or intensities. Few atoms lie beside a dilute defect, so a shift doesn't show that its peak could be seen. A small v is a vacancy.", "lab_check": "This method missed its lab check, whose mark was a mean miss of 25%. On 36 shifts of a host's atom with one or two known bonds changed, r²SCAN's mean miss was 0.63 eV, or 56% of the measured shifts' mean size (59% in HSE06 and 52% in PBEsol). Of the 34 that were measured at 0.3 eV or more, it gave 33 the right sign and 1 almost no shift, but it gave the smaller shift of Si–H in silicon the wrong sign. All are lines of O, C, Si, Ge or As, so no metal's line was checked, and none was measured at a lone defect in a bulk crystal. They are of the same bond at a surface, at an interface or in a film, where its strain, screening and charge differ. Our shift was too large in 13 of the 14 where our defect was charged (mostly O–H), and too small in 15 of the 22 where it was neutral. On 6 shifts between two forms of a guest, mostly in heavily doped or implanted samples, r²SCAN's mean miss was 2.55 eV (89%), with every sign right. Most of that miss is from two shifts in SiO₂ between forms of opposite charge, which it made about 2.5 times too large.", "known_error": "In our tests in r²SCAN, a cell about twice as large moved 35 shifts at 16 charged defects by a mean 0.02 eV (1.5% of their mean size) and at most 0.08, and 12 shifts at 6 neutral ones by a mean 0.04 eV (6%) and at most 0.15, at a deep defect in silicon. A cutoff of 600 eV with harder PAW files for the light elements moved 20 shifts by a mean 0.01 eV (0.7%). Like atoms' core levels in the perfect cells differ by up to 0.04 eV, and mostly by under 0.01, so a shift of under 0.1 eV means little. Searching 61 defects again, with three times the random moves, found a lower state at 7 of their 183 stable charges (4%).", "notes": ["With one k-point, atoms that should be alike beside a deep defect in silicon can differ in their places and shifts, and the most shifted of them is the one given. This host has shown the same error.", "In our tests on a few gas molecules, the frozen core of this PAW file for S made S 2p shifts about 6% larger than all-electron ΔSCF's in PySCF."], "lines": [{"line": "S 2p", "atom": "S1", "which": "the defect's own S", "neighbours_in_r²SCAN": "6 C at 1.95 Å", "against": "the line of S_C(+2) in the same crystal", "shift_eV": {"r²SCAN": -3.6, "HSE06": -3.57, "PBEsol": -3.58}, "agreement_between_methods": "The three methods agree on the sign. They span 0.03 eV, or 1% of their mean size.", "parts_in_r²SCAN_eV": {"initial_state": -3.25, "screening": -0.35}, "alignment_and_images_included_in_r²SCAN_eV": -1.36, "reference_sites_in_r²SCAN": [{"neighbours": "4 C at 1.70 Å"}]}, {"line": "C 1s", "atom": "C6", "which": "the C whose bonds the defect changes most, or one of several such, which is on or near a site of its own, 1.9 Å from the nearest part of the defect", "neighbours_in_r²SCAN": "3 C at 1.51 to 1.57 Å and 1 S at 1.95 Å", "against": "the line of C in the perfect crystal", "shift_eV": {"r²SCAN": -0.82, "HSE06": -0.81, "PBEsol": -0.79}, "agreement_between_methods": "The three methods agree on the sign. They span 0.03 eV, or 4% of their mean size.", "parts_in_r²SCAN_eV": {"initial_state": -0.28, "screening": -0.54}, "alignment_and_images_included_in_r²SCAN_eV": 0.02, "reference_sites_in_r²SCAN": [{"neighbours": "4 C at 1.54 Å"}]}, {"line": "C 1s", "atom": "C18", "which": "of the C at and around the defect, the one with the largest positive initial-state shift, which is on or near a site of its own, 3.1 Å from the nearest part of the defect", "neighbours_in_r²SCAN": "4 C at 1.54 to 1.57 Å", "against": "the line of C in the perfect crystal", "shift_eV": {"r²SCAN": 0.13, "HSE06": 0.14, "PBEsol": 0.13}, "agreement_between_methods": "The three methods agree on the sign. They span 0.01 eV, or 8% of their mean size.", "parts_in_r²SCAN_eV": {"initial_state": 0.22, "screening": -0.09}, "alignment_and_images_included_in_r²SCAN_eV": 0.02, "reference_sites_in_r²SCAN": [{"neighbours": "4 C at 1.54 Å"}]}], "structure_in_r²SCAN": {"shape": "One S lies about midway between a 4-fold site of C and a 4-fold site of C, both empty, with 6 C at 1.95 Å.", "largest_force_eV_per_Å": 0.01, "triplet_above_the_closed_shell_at_this_structure_and_k_point_eV": 2.55, "nearest_and_most_shifted_atoms": {"columns": "atom, x, y and z (Å from the defect's middle), and initial-state shift (eV; C 1s and S 2p) from its own site in the perfect crystal, or for one of the defect's own atoms from its reference", "rows": ["S1 0.000 0.000 0.000 -3.25", "C2 0.564 1.316 -1.316 -0.27", "C3 1.316 0.564 1.316 -0.27", "C4 -1.316 -0.564 -1.316 -0.27", "C5 -0.564 -1.316 1.317 -0.27", "C6 -1.318 1.318 0.563 -0.28", "C7 1.318 -1.318 -0.563 -0.28", "C8 0.449 1.378 2.252 -0.13", "C9 -0.449 2.252 1.378 -0.13", "C10 0.450 -2.252 -1.378 -0.13", "C11 -0.449 -1.378 -2.252 -0.13", "C12 1.378 0.449 -2.252 -0.13", "C13 -2.252 0.450 1.378 -0.13", "C14 2.252 -0.449 -1.378 -0.13", "C15 1.379 2.252 -0.449 -0.13", "C16 -2.252 -1.379 -0.449 -0.13", "C17 -0.423 2.183 -2.183 +0.22", "C18 -2.183 0.423 -2.183 +0.22"]}, "references": {"S_C(+2)": "One S lies on a 4-fold site of C, with 4 C at 1.70 Å."}, "primitive_cell_Å": ["0.0000 1.7799 -1.7799", "-1.7799 -1.7799 0.0000", "0.0000 1.7799 1.7799"], "supercell_matrix": [[-3, 0, 3], [-3, 0, -3], [-3, -6, -3]], "nearest_image_Å": 10.7}, "run_times": ["r²SCAN relaxation in VASP, with core levels and a triplet's single point, 2 runs (215 to 216 atoms): 302 to 331 s each on 16 vCPUs (AMD EPYC, Intel Xeon).", "r²SCAN relaxation of the perfect cell in VASP, with core levels and Bader charges (216 atoms): 156 s on 16 vCPUs (AMD EPYC).", "r²SCAN single point in VASP, and its Bader charges in critic2 (216 atoms): 141 s on 16 vCPUs (AMD EPYC).", "r²SCAN single points without a core hole and with each, in VASP, from a semilocal warm-up, 3 runs (215 to 216 atoms): 184 to 353 s each on 16 vCPUs (AMD EPYC).", "HSE06 single point without a core hole, in VASP, from a semilocal warm-up, 3 runs (215 to 216 atoms): 249 to 385 s each on 16 vCPUs (AMD EPYC, Intel Xeon).", "HSE06 single point with a core hole, in VASP, from a semilocal warm-up, 5 runs (215 to 216 atoms): 237 to 459 s each on 16 vCPUs (AMD EPYC, Intel Xeon).", "PBEsol single points without a core hole and with each, in VASP, from a semilocal warm-up, 3 runs (215 to 216 atoms): 126 to 203 s each on 16 vCPUs (AMD EPYC, Intel Xeon).", "PBEsol single point without a core hole, in VASP, from a semilocal warm-up (216 atoms): 80 s on 16 vCPUs (AMD EPYC)."]}